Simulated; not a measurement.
{"formula": "Ca2Ag12Al5", "space_group": "R-3m", "property": "electric field gradients and quadrupole couplings", "method": {"name": "r²SCAN", "program": "dft", "known_error": "In our tests on 74 crystals, 83 quadrupole couplings of various elements lay typically 10% from the measured ones, and within 25% four times in five, though small ones can be far off."}, "notes": ["The gradients are for atoms at rest. Vzz is the tensor's principal value of largest size. A coupling is the size of eQVzz/h, for the isotope's tabulated quadrupole moment Q (Stone, IAEA, INDC(NDS)-0833, 2021). A site's number counts its element's sites in the structure's order."], "caution": "Some of these results are doubtful; see the notes after them.", "structure": {"cell": {"a": 9.374, "c": 14.005}, "sites": [["Ca", "6c", 0, 0, 0.3438], ["Ag", "18f", 0.299, 0, 0], ["Ag", "18h", 0.1593, 0.8407, 0.183], ["Al", "6c", 0, 0, 0.0949], ["Al", "9d", 0.5, 0, 0.5]], "relaxed_in": "r²SCAN", "starting_structure": "a calculated one from the Alexandria database"}, "values": {"sites": {"Ca": {"Vzz_1e21_V_per_m2": 1.24, "asymmetry": 0.0, "isotope": "43Ca", "quadrupole_coupling_size_MHz": 1.22, "highest_NQR_line_MHz": 0.262}, "Ag1": {"Vzz_1e21_V_per_m2": -5.26, "asymmetry": 0.06}, "Ag2": {"Vzz_1e21_V_per_m2": -4.96, "asymmetry": 0.95}, "Al1": {"Vzz_1e21_V_per_m2": -1.7, "asymmetry": 0.0, "Vzz_axis": "along c (towards a neighbouring Al)", "isotope": "27Al", "quadrupole_coupling_size_MHz": 6.03, "highest_NQR_line_MHz": 1.81}, "Al2": {"Vzz_1e21_V_per_m2": 1.08, "asymmetry": 0.45, "Vzz_axis": "towards a neighbouring Al", "isotope": "27Al", "quadrupole_coupling_size_MHz": 3.84, "highest_NQR_line_MHz": 1.11}}}, "ground_state": {"method": "r²SCAN", "program": "dft", "energy_above_hull_meV_per_atom": 25, "magnetic_order": "none"}, "notes_on_the_results": {"notes": ["By Löwdin's projections, Al1's p orbital along the axis of Vzz holds 0.90 electrons, and the two across it 0.83 each on average; Al2's p orbital along the axis of Vzz holds 0.82 electrons, and the two across it 1.02 each on average. These counts move charge from anions to cations, so they compare only between sites with like neighbours, and to about 0.03 electron. In our tests such counts followed large changes of a gradient, but not always those of about 10%.", "At Ca, Ag1 and Ag2, a coarser mesh of k-points may change the gradient by up to a quarter, or by 0.04 × 10²¹ V/m² where it is small.", "Where the asymmetry is near 1, Vzz's sign and axis say little."]}, "run_times": {"this_property": ["r²SCAN single point with electric field gradients, 2 runs (19 atoms): 12 s (7×7×7 k-mesh) and 21 s (9×9×9 k-mesh) on 16 vCPUs (AMD EPYC).", "r²SCAN single point (19 atoms, 7×7×7 k-mesh): 17 s on 16 vCPUs (AMD EPYC).", "Together these used 13 vCPU-minutes."]}}